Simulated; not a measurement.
{"formula": "KIrCl2F4", "space_group": "P4_2/mcm", "property": "Mössbauer parameters", "of": {"nucleus": "193Ir"}, "method": {"name": "r²SCAN", "program": "dft", "known_error": "These runs use the DFT code's usual PAW data, as the ground state did."}, "notes": ["The hyperfine field rests on the calculated magnetic order, leaves out its orbital and dipolar parts, which can be as large, and isn't given as a value. It has hardly been tested at this nucleus, and may be several times off.", "Spin–orbit coupling is left out, which can move the gradients at and beside Ir. In our tests it moved some heavy elements' by next to nothing, and Bi's in Bi₂Se₃ by over half.", "The gradients are those of the magnetic state, whose order, uneven filling of the orbitals or slight distortion can give a site a gradient or an asymmetry that the structure's symmetry forbids.", "The gradient at Ir depends on how its open d shell is filled, which spin–orbit coupling, left out here, can change. In our tests on four salts of Fe with nearly degenerate d orbitals, the splittings were mostly 1.6 to 3 times too large.", "The remaining notes are on the crystal's structure and ground state.", "The ground state's band edges weren't searched for again with spin–orbit coupling, so its gap with that may be too wide. The ground state's two gaps alone don't show whether spin–orbit coupling has inverted the bands.", "With spin–orbit coupling a gap in r²SCAN is usually too narrow, unless the bands are inverted, so it needn't be nearer the real one than the gap without.", "The magnetic orders were compared without spin–orbit coupling, which is strong on Ir, and can change which is lowest.", "r²SCAN can choose the wrong magnetic order, or give one to a crystal that really has none."], "caution": "The crystal's structure or ground state is in some doubt; see the notes after the results.", "values": {"sites": {"Ir": {"isomer_shift_mm_per_s": -0.26, "quadrupole_splitting_mm_per_s": 6.14, "Vzz_1e21_V_per_m2": 39.8, "asymmetry": 0.03, "Vzz_axis": "at right angles to c", "contact_hyperfine_field_T": null}}}, "structure": {"cell": {"a": 5.561, "c": 10.689}, "sites": [["K", "2b", 0, 0, 0.25], ["Ir", "2c", 0.5, 0.5, 0], ["Cl", "4i", 0.2105, 0.2105, 0], ["F", "8o", 0.3276, 0.3276, 0.3761]], "relaxed_in": "r²SCAN", "starting_structure": "a calculated one, made by putting other elements into a structure from the Materials Project or the Crystallography Open Database and relaxing it with the learned potential PET-OMat"}, "ground_state": {"method": "r²SCAN", "program": "dft", "energy_above_hull_meV_per_atom": 28, "magnetic_order": "antiferromagnetic"}, "notes_on_the_results": {"notes": ["The parameters are for atoms at rest. Velocities are for the γ ray of 73 keV. The splitting has the sign of eQVzz, for the ground level's tabulated quadrupole moment Q of +751 mb (Stone, IAEA, INDC(NDS)-0833, 2021).", "At Ir the calculation gives a contact hyperfine field of size 73.9 T.", "By Löwdin's projections in the DFT code, Ir's d orbitals hold 6.64 electrons, and dxy + dx²−y² − (dxz + dyz)/2 − dz² is +0.63, with z along the axis of Vzz. These counts move charge from anions to cations, so they compare only between sites with like neighbours, and to about 0.03 electron. A positive imbalance makes Vzz more positive, but uneven p orbitals, which aren't counted, often outweigh it.", "The isomer shift is against Ir metal, from the density at the nucleus by a straight line that is fitted to the measured shifts of 7 sites. So few sites make the known error itself unsure, and five of them are complex ions, which we calculated in salts of our own choice.", "The remaining notes are on the crystal's structure and ground state.", "Without a U, the gap in r²SCAN of a compound with moments on an open d shell can be several times too narrow.", "By the formula's charges, its Ir has four 5d electrons, and in an octahedron spin–orbit coupling usually leaves such an ion with no moment (J = 0). So the real crystal may well have no moments on Ir, and no order of them. In our tests K₂OsBr₆ and Ba₂YIrO₆ kept their moments even with the coupling, though both are really non-magnetic (Warzanowski et al., doi:10.1103/PhysRevB.108.125120, 2023; and Hammerath et al., arXiv:1707.06027, 2017)."]}, "run_times": {"this_property": ["r²SCAN single point with electric field gradients (32 atoms, 64 k-points, spin-polarised): 2.8 min on 4 vCPUs (Intel Xeon).", "r²SCAN single point (32 atoms, 64 k-points, spin-polarised): 41 s on 16 vCPUs (Intel Xeon).", "Together these used 22 vCPU-minutes."]}}